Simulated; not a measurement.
{"formula": "CuZn", "space_group": "Pm-3m", "property": "sound speeds, the Debye temperature, and rough estimates of the thermal conductivity", "method": {"name": "Christoffel's equation for sound, starting from the crystal as relaxed in BLYP", "program": "dft", "run_in": "BLYP", "by_quantity": ["Debye temperature, longitudinal speed of sound, transverse speed of sound: BLYP, from the elastic constants"], "in_general": "The elastic constants, from strained cells in the ground state's own method, give the speeds and the Debye temperature. Cahill's model gives the conductivity of a glass, and Slack's formula a rough one for the crystal, with no scattering calculated and the anharmonicity guessed from Poisson's ratio. In our test on 51 measured crystals, with r²SCAN's elastic constants, Slack's was typically off by a factor of 2.6, either way. The ground state's own program gives the stresses. Our own scripts fit the elastic constants to them, and apply the published formulas."}, "values": {"longitudinal_sound_speed_of_a_polycrystal_in_km/s": 3.91, "shear_sound_speed_of_a_polycrystal_in_km/s": 1.6, "Debye_mean_of_the_sound_speeds_in_km/s": 1.42, "highest_sound_speed_in_any_direction_in_km/s": 4.71, "lowest_sound_speed_in_any_direction_in_km/s": 0.44, "acoustic_impedance_of_a_polycrystal_in_MRayl": 30.2, "Debye_temperature_from_the_elastic_constants_in_K": 176, "least_lattice_thermal_conductivity_at_300_K_by_Cahill's_model_in_W/(m_K)": 0.64, "lattice_thermal_conductivity_at_300_K_by_Slack's_formula_in_W/(m_K)": null}, "structure": {"cell": {"a": 3.029}, "sites": [["Cu", "1a", 0, 0, 0], ["Zn", "1b", 0.5, 0.5, 0.5]], "relaxed_in": "BLYP", "starting_structure": "a measured one from the Crystallography Open Database"}, "notes_on_the_results": {"notes": ["Sound, from the elastic constants by the DFT code's BLYP: in a polycrystal 3.91 km/s lengthwise and 1.60 in shear, from a bulk modulus of 91.6 GPa, a shear modulus of 19.8 GPa and a density of 7.71 g/cm³. Its acoustic impedance is 30.2 MRayl.", "The three waves' speeds in km/s are 3.48, 2.77 and 2.77 along a. Over all directions they range from 0.44 to 4.71.", "Debye temperature: 176 K, from a mean speed of 1.42 km/s, which is over the single crystal's directions and weights the slowest waves most.", "Cahill's model gives 0.64 W/(m K) at 300 K for the conductivity that its lattice would have as a glass, which is roughly the least that it could have.", "In BLYP it is a metal, whose electrons carry and scatter heat, so Slack's estimate is left out."]}, "run_times": {"this_calculation": ["BLYP relaxation in a fixed cell for the elastic constants, 2 runs (2 atoms, 27×27×27 k-mesh, 1 step): 5 to 8 s each on 16 vCPUs."]}}